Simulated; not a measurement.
{"material": "amorphous Fe₇₈P₁₃Nb₉", "nominal_atomic_percent": {"Fe": 78.0, "Nb": 9.0, "P": 13.0}, "how_its_cells_were_made": "The learned potential PET-OMat-S 1.0 cooled 4 melts of about 100 atoms (starting temperature 1800 to 1900 K) at 20 to 21 K/ps, with its pressure corrected to DFT's, to 45% of their starting temperature, and then to 300 K in a few ps. VASP, in r²SCAN at one k-point, with collinear spin from a ferromagnetic start, then relaxed each glass's atoms and volume at 0 K. So fast a quench leaves more disorder than a real glass has, and the composition may really crystallise or unmix.", "cell": "Number 3 of 4. One cell's values scatter about the glass's.", "atoms_in_the_cell": {"Fe": 78, "Nb": 9, "P": 13}, "structure": {"method": "A learned potential's quench, relaxed in r²SCAN by VASP.", "cubic_cell_side_angstrom": 10.762, "positions_angstrom": {"Fe": [[9.51, 7.02, 10.19], [9.41, 0.21, 4.9], [8.6, 1.02, 2.66], [7.28, 6.11, 3.67], [3.73, 8.78, 0.86], [0.81, 1.14, 3.51], [3.46, 1.32, 2.89], [2.04, 6.71, 7.27], [0.72, 7.88, 3.74], [8.11, 5.45, 8.08], [2.88, 8.56, 5.32], [4.31, 3.41, 8.86], [4.24, 5.58, 2.75], [4.85, 2.5, 6.79], [0.74, 4.58, 6.1], [1.55, 3.91, 8.38], [2.96, 1.46, 9.44], [2.16, 9.98, 2.72], [3.47, 5.79, 8.92], [8.8, 1.31, 6.94], [8.15, 2.13, 9.16], [6.76, 7.06, 6.25], [7.73, 2.96, 0.85], [5.67, 7.38, 1.83], [7.91, 3.58, 3.38], [10.38, 9.88, 9.7], [6.97, 3.2, 7.41], [4.3, 0.31, 0.86], [1.95, 1.51, 1.02], [9.72, 3.45, 7.34], [0.54, 1.43, 6.05], [2.57, 7.96, 9.53], [9.06, 8.16, 4.57], [3.18, 7.8, 2.93], [7.1, 0.75, 0.45], [9.04, 9.72, 0.89], [5.64, 1.13, 9.16], [0.82, 3.22, 10.61], [10.13, 9.99, 7.12], [0.06, 5.62, 1.14], [4.98, 5.25, 0.04], [10.44, 5.82, 7.89], [9.57, 2.65, 4.75], [10.12, 9.67, 3.04], [7.56, 8.42, 10.47], [9.56, 1.35, 0.1], [4.96, 7.26, 4.46], [5.67, 5.31, 8.01], [5.05, 7.53, 10.0], [4.99, 1.2, 4.81], [8.24, 10.52, 8.92], [0.28, 7.71, 6.08], [2.92, 2.9, 4.87], [2.48, 5.88, 4.8], [4.2, 0.07, 7.14], [8.76, 7.51, 2.05], [6.22, 9.33, 8.21], [7.86, 9.47, 6.3], [7.25, 2.11, 5.07], [6.17, 1.5, 2.64], [1.14, 5.88, 9.82], [6.89, 9.68, 1.98], [4.21, 8.15, 7.6], [4.69, 9.83, 3.27], [8.17, 4.49, 5.74], [2.57, 2.0, 7.13], [6.51, 0.65, 6.88], [1.94, 10.2, 10.48], [5.4, 9.38, 5.67], [2.8, 0.26, 5.09], [4.0, 9.92, 9.31], [8.82, 8.08, 8.02], [3.03, 6.39, 0.72], [7.09, 10.6, 4.27], [0.4, 8.0, 8.65], [7.29, 5.89, 10.69], [3.27, 4.38, 6.76], [6.25, 4.57, 2.0]], "Nb": [[10.25, 3.01, 1.99], [0.83, 8.16, 0.96], [4.75, 2.71, 0.67], [1.89, 9.91, 7.56], [10.16, 5.47, 3.85], [0.17, 1.49, 8.72], [2.25, 3.84, 2.25], [5.55, 4.5, 5.1], [9.52, 4.23, 9.97]], "P": [[2.82, 4.13, 10.47], [0.83, 3.34, 4.22], [0.77, 9.85, 5.06], [6.54, 3.73, 9.68], [6.81, 8.38, 3.9], [8.64, 5.08, 1.75], [0.26, 0.02, 1.32], [4.26, 6.32, 6.34], [9.11, 6.47, 6.1], [1.65, 6.2, 2.6], [5.82, 9.74, 10.59], [4.6, 3.27, 3.18], [6.84, 7.18, 8.7]]}}, "density": {"method": "The volume that VASP's r²SCAN gave after the learned potential's quench.", "known_error": "Against 31 measured amorphous metals it was 3% high on average, and its root-mean-square error in a change was 9%.", "g_per_cm3": 7.45}}